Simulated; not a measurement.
{"formula": "ZrPdPt", "space_group": "Cmcm", "property": "orbital make-up of the electronic states", "method": {"name": "r²SCAN, with Löwdin's projections of the states", "program": "our DFT code", "known_error": "In our tests on 61 crystals, our DFT code and VASP agreed within 0.05 eV on a centre and 1 point on a share nine times in ten, but another choice of orbitals often changes a share by 10 to 60% of itself, and typically moves a centre by 0.1 eV, or by 0.3 for an early metal's d and 0.7 for a metal's p."}, "notes": ["Our DFT code projects the states on free atoms' orbitals, made orthogonal by Löwdin's method, and our own script averages over energy, so counts and shares are approximate.", "A shell's centre is the mean energy of the middle 80% of its filled states, over all its element's atoms, and its marks are the means around their 10% and 90% points. Its count includes its share of the bonds, so a formally empty shell has one too.", "Energies are from the Fermi level, and states are counted down to −12 eV, or −17 for Zr 4d. A shell may have gaps between its marks, so its centre is a mean and needn't be a level. Weight in a distant band can pull a mark far out, and the centre too.", "Densities of states are of both spins, and are converged to about 5%, except beside narrow peaks and in dips. Those at the Fermi level are averaged over about 0.1 eV, so beside a steep edge they take in its tail.", "The rest of the states lies in shells that aren't named, such as most elements' outer s, or in no orbital, as between the atoms. Most metals' empty p shells aren't projected on, so their neighbours' counts and shares take in part of that weight.", "These states are calculated without spin–orbit coupling, which would split Pt 5d."], "values": {"filled_shells": {"Zr 4d": {"electrons_per_atom": 2.9, "centre_eV": -3.0, "lower_mark_eV": -5.5, "upper_mark_eV": -0.3}, "Pd 4d": {"electrons_per_atom": 9.3, "centre_eV": -3.1, "lower_mark_eV": -5.2, "upper_mark_eV": -1.5}, "Pt 5d": {"electrons_per_atom": 8.9, "centre_eV": -3.95, "lower_mark_eV": -5.3, "upper_mark_eV": -2.1}}, "states_at_the_fermi_level_per_eV_per_atom": 0.51, "mean_states_per_eV_per_atom_in_ranges_from_the_fermi_level": {"−1.5 to 0 eV": 0.52, "−0.3 to 0 eV": 0.56, "0 to 0.3 eV": 0.52, "0 to 1.5 eV": 0.62}, "shares_at_the_fermi_level_percent": {"Zr 4d": 51, "Pd 4d": 17, "Pt 5d": 9, "the rest": 23}, "states_at_the_fermi_level_per_eV_per_atom_of_its_element": {"Zr 4d": 0.78, "Pd 4d": 0.26, "Pt 5d": 0.15}}, "structure": {"cell": {"a": 4.407, "b": 8.752, "c": 5.432}, "sites": [["Zr", "4c", 0, 0.305, 0.25], ["Pd", "4a", 0, 0, 0], ["Pt", "4c", 0, 0.6222, 0.25]], "relaxed_in": "r²SCAN", "starting_structure": "a calculated one from the Alexandria database"}, "ground_state": {"method": "r²SCAN", "program": "our DFT code", "energy_above_hull_meV_per_atom": 43, "magnetic_order": "none"}, "notes_on_the_results": {"notes": ["Within 1.5 eV of the Fermi level the density of states, per eV and atom and averaged over about 0.1 eV, is highest (0.80) at +1.30 eV. Within 1.5 eV of the Fermi level it is lowest (0.42) at −1.40 eV."]}, "run_times": {"this_property": ["Our DFT code, r²SCAN single point with density of states (6 atoms, 567 k-points, 3,468-point k-mesh for the density of states): 19 s on 16 vCPUs (AMD EPYC)."]}}